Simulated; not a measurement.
{"formula": "LaIr2In5", "space_group": "Immm", "property": "orbital make-up of the electronic states", "method": {"name": "r²SCAN, with Löwdin's projections of the states", "program": "our DFT code", "known_error": "In our tests on 61 crystals, our DFT code and VASP agreed within 0.05 eV on a centre and 1 point on a share nine times in ten, but another choice of orbitals often changes a share by 10 to 60% of itself, and typically moves a centre by 0.1 eV, or by 0.3 for an early metal's d and 0.7 for a metal's p."}, "notes": ["Our DFT code projects the states on free atoms' orbitals, made orthogonal by Löwdin's method, and our own script averages over energy, so counts and shares are approximate.", "A shell's centre is the mean energy of the middle 80% of its filled states, over all its element's atoms, and its marks are the means around their 10% and 90% points. Its count includes its share of the bonds, so a formally empty shell has one too.", "Energies are from the Fermi level, and states are counted down to −12 eV, or −17 for La 5d, In 5s and In 5p. A shell may have gaps between its marks, so its centre is a mean and needn't be a level. Weight in a distant band can pull a mark far out, and the centre too.", "Densities of states are of both spins, and are converged to about 5%, except beside narrow peaks and in dips. Those at the Fermi level are averaged over about 0.1 eV, so beside a steep edge they take in its tail.", "The rest of the states lies in shells that aren't named, such as most elements' outer s, or in no orbital, as between the atoms. Most metals' empty p shells aren't projected on, so their neighbours' counts and shares take in part of that weight.", "The d shell of La is wide enough to take in part of the neighbours' states, so its weight in the filled states and at the Fermi level can be too high.", "The f shell of La is empty in the free atom, so its count is mixed in from other states, and its weight in the filled states and at the Fermi level depends much on the projection.", "These states are calculated without spin–orbit coupling, which would split In 5p and Ir 5d."], "structure": {"cell": {"a": 4.252, "b": 8.216, "c": 10.358}, "sites": [["La", "2a", 0, 0, 0], ["Ir", "4j", 0.5, 0, 0.2446], ["In", "2d", 0.5, 0, 0.5], ["In", "8l", 0, 0.192, 0.3443]], "relaxed_in": "r²SCAN", "starting_structure": "a calculated one from the Alexandria database"}, "values": {"filled_shells": {"La 5d": {"electrons_per_atom": 1.9, "centre_eV": -2.25, "lower_mark_eV": -5.7, "upper_mark_eV": -0.4}, "La 4f": {"electrons_per_atom": 0.2, "centre_eV": -1.33, "lower_mark_eV": -3.5, "upper_mark_eV": -0.2}, "Ir 5d": {"electrons_per_atom": 8.2, "centre_eV": -2.36, "lower_mark_eV": -4.0, "upper_mark_eV": -0.9}, "In 5s": {"electrons_per_atom": 1.0, "centre_eV": -5.98, "lower_mark_eV": -9.1, "upper_mark_eV": -2.3}, "In 5p": {"electrons_per_atom": 2.0, "centre_eV": -3.49, "lower_mark_eV": -7.7, "upper_mark_eV": -0.6}}, "states_at_the_fermi_level_per_eV_per_atom": 0.45, "mean_states_per_eV_per_atom_in_ranges_from_the_fermi_level": {"−1.5 to 0 eV": 0.59, "−0.3 to 0 eV": 0.54, "0 to 0.3 eV": 0.39, "0 to 1.5 eV": 0.36}, "shares_at_the_fermi_level_percent": {"In 5p": 44, "Ir 5d": 28, "La 5d": 11, "In 5s": 6, "La 4f": 3, "the rest": 8}, "states_at_the_fermi_level_per_eV_per_atom_of_its_element": {"La 5d": 0.41, "La 4f": 0.12, "Ir 5d": 0.51, "In 5s": 0.04, "In 5p": 0.32}}, "ground_state": {"method": "r²SCAN", "program": "our DFT code", "energy_above_hull_meV_per_atom": 42, "magnetic_order": "none"}, "notes_on_the_results": {"notes": ["Within 1.5 eV of the Fermi level the density of states, per eV and atom and averaged over about 0.1 eV, is highest (0.74) at the lower end of that range. Within 1.5 eV of the Fermi level it is lowest (0.28) at +1.45 eV."]}, "run_times": {"this_property": ["Our DFT code, r²SCAN single point with density of states (8 atoms, 10×10×10 k-mesh, 17×17×17 k-mesh for the density of states): 48 s on 16 vCPUs (AMD EPYC)."]}}